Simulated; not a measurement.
{"formula": "Cd5(BO3)3F", "space_group": "Cm", "property": "phonon spectrum", "method": {"name": "harmonic phonons by finite displacements in r²SCAN", "program": "Our DFT code for the forces and phonopy 4.13 for the interpolation, with our own scripts for the force constants and sums", "known_error": "In our tests of r²SCAN, 11 of 136 crystals with a measured structure had an imaginary mode, and in 7 crystals whose lowest mode was at 20i to 73i cm⁻¹, VASP's lay within 9 cm⁻¹ of it."}, "notes": ["The force constants are from frozen waves at 6 distinct wavevectors, on a superlattice that is at least 6 Å across.", "The LO–TO splitting is from Born charges and ε∞ found by perturbation theory in our DFT code with r²SCAN.", "The optical frequencies at Γ are without the shift of the longitudinal modes.", "The zone's boundary is listed only where a wave doubles the cell.", "The dispersion's lines are in the reciprocal axes of the conventional cell, and run from Γ up to the wave that doubles the primitive cell. A point with * is interpolated, which is least sure for the lowest branches, and can make a real mode imaginary. At ζ = 0 the longitudinal modes have their shift for that direction. On a superlattice under 10 Å across, a low mode with * can be off by half or more, as one was in our test of HfVGe. A mode with * that lies below the lowest calculated one may be the interpolation's own error.", "A negative frequency is an imaginary one.", "Wavevectors q are in the reciprocal axes of the conventional cell. After ≡ comes the shortest equivalent one.", "The remaining notes are on the crystal's structure and ground state.", "The gap of an oxide of Zn, Cd, In or tetravalent Sn in r²SCAN is often half the real one."], "caution": "Some of these results are doubtful; see the notes after them.", "structure": {"cell": {"a": 8.039, "b": 15.888, "c": 3.431, "beta": 99.59}, "sites": [["Cd", "2a", 0, 0, 0], ["Cd", "4b", 0.1076, 0.3813, 0.2874], ["Cd", "4b", 0.2296, 0.1765, 0.6274], ["B", "2a", 0.3512, 0, 0.6775], ["B", "4b", 0.4106, 0.3032, 0.0453], ["O", "2a", 0.1794, 0, 0.5796], ["O", "4b", 0.0497, 0.1448, 0.0613], ["O", "4b", 0.2552, 0.3263, 0.8391], ["O", "4b", 0.4215, 0.2273, 0.2394], ["O", "4b", 0.4373, 0.0753, 0.7259], ["F", "2a", 0.7947, 0, 0.395]], "relaxed_in": "r²SCAN", "starting_structure": "a measured one from the Crystallography Open Database"}, "values": {"has_imaginary_modes": true, "most_imaginary_frequency_cm-1": -41, "most_imaginary_at": "q = (0, 0, 1/2)", "highest_frequency_cm-1": 1353, "optical_frequencies_at_gamma_cm-1": [49, 55, 59, 75, 79, 84, 87, 114, 121, 123, 133, 150, 150, 167, 178, 186, 192, 197, 212, 220, 242, 250, 253, 258, 260, 274, 289, 295, 304, 316, 330, 331, 343, 577, 581, 585, 597, 607, 608, 712, 713, 722, 934, 937, 954, 1226, 1228, 1237, 1278, 1329, 1338], "highest_longitudinal_frequency_at_gamma_cm-1": 1349, "frequencies_at_zone_boundary_cm-1": {"q = (0, 0, 1/2)": [-41, 68, 85, 87, 89, 93, 96, 104, 107, 108, 124, 126, 139, 143, 152, 163, 180, 189, 191, 201, 209, 218, 243, 243, 256, 283, 295, 298, 301, 323, 324, 332, 343, 377, 377, 403, 572, 582, 584, 595, 599, 604, 735, 737, 759, 931, 932, 946, 1220, 1224, 1239, 1247, 1249, 1258], "q = (1, 0, 0) ≡ (0, 1, 0)": [-10, 32, 50, 57, 59, 74, 75, 82, 89, 94, 99, 106, 122, 123, 150, 157, 164, 180, 184, 193, 197, 233, 238, 247, 250, 257, 267, 268, 271, 280, 310, 320, 328, 332, 345, 347, 576, 578, 584, 602, 604, 613, 711, 714, 722, 934, 937, 953, 1224, 1249, 1251, 1330, 1337, 1341], "q = (1/2, 1/2, 1/2)": [18, 67, 73, 80, 88, 89, 95, 101, 104, 112, 114, 115, 141, 155, 157, 164, 173, 180, 202, 204, 210, 213, 241, 251, 268, 275, 291, 295, 306, 319, 325, 340, 343, 371, 377, 401, 576, 580, 582, 597, 600, 601, 736, 736, 758, 931, 932, 947, 1218, 1227, 1240, 1244, 1251, 1257], "q = (1/2, 1/2, 0)": [21, 42, 54, 55, 59, 63, 74, 82, 82, 94, 105, 120, 124, 135, 139, 158, 164, 171, 174, 198, 199, 219, 230, 239, 243, 256, 263, 276, 285, 293, 312, 315, 325, 332, 335, 357, 574, 579, 586, 601, 608, 612, 712, 713, 722, 935, 936, 954, 1229, 1231, 1249, 1335, 1343, 1352], "q = (1, 0, 1/2) ≡ (0, 1, 1/2)": [50, 69, 72, 79, 84, 91, 96, 98, 107, 110, 118, 122, 136, 140, 152, 166, 183, 187, 193, 198, 210, 214, 240, 251, 257, 281, 284, 308, 316, 321, 328, 331, 339, 365, 385, 403, 572, 582, 583, 597, 598, 603, 736, 736, 758, 931, 932, 947, 1217, 1228, 1230, 1251, 1255, 1256]}, "dispersion_cm-1": {"(ζ, 0, 0)": {"ζ = 0": [0, 0, 0, 49, 57, 59, 75, 79, 84, 87, 114, 123, 123, 133, 150, 151, 169, 178, 187, 192, 202, 212, 223, 242, 250, 257, 260, 272, 289, 295, 304, 309, 328, 331, 336, 365, 577, 581, 585, 598, 608, 609, 712, 713, 722, 934, 937, 954, 1226, 1228, 1278, 1328, 1338, 1348], "ζ = 1/2*": [-17, 43, 53, 55, 59, 67, 71, 79, 84, 98, 105, 116, 128, 131, 141, 158, 166, 171, 172, 198, 199, 222, 224, 242, 243, 258, 261, 279, 280, 297, 312, 315, 323, 333, 334, 358, 574, 579, 586, 601, 609, 611, 712, 713, 722, 935, 936, 954, 1228, 1235, 1249, 1333, 1342, 1353], "ζ = 2/3*": [-25, 43, 47, 59, 61, 62, 72, 83, 85, 98, 113, 117, 122, 124, 152, 159, 163, 171, 173, 194, 200, 227, 230, 239, 242, 258, 266, 274, 278, 293, 312, 317, 323, 332, 338, 354, 574, 578, 584, 602, 609, 613, 712, 714, 722, 934, 936, 953, 1225, 1242, 1246, 1332, 1341, 1350], "ζ = 1": [-10, 32, 50, 57, 59, 74, 75, 82, 89, 94, 99, 106, 122, 123, 150, 157, 164, 180, 184, 193, 197, 233, 238, 247, 250, 257, 267, 268, 271, 280, 310, 320, 328, 332, 345, 347, 576, 578, 584, 602, 604, 613, 711, 714, 722, 934, 937, 953, 1224, 1249, 1251, 1330, 1337, 1341]}, "(0, ζ, 0)": {"ζ = 0": [0, 0, 0, 49, 55, 65, 79, 84, 84, 87, 114, 121, 123, 133, 151, 158, 167, 186, 189, 196, 197, 220, 242, 250, 253, 258, 260, 271, 274, 293, 300, 316, 319, 330, 343, 348, 578, 581, 586, 597, 607, 608, 712, 714, 722, 934, 937, 954, 1225, 1237, 1267, 1329, 1334, 1340], "ζ = 1/2*": [17, 30, 36, 56, 58, 66, 70, 80, 85, 88, 108, 114, 124, 132, 150, 156, 167, 182, 186, 193, 198, 226, 243, 246, 252, 258, 262, 271, 274, 284, 306, 317, 324, 331, 344, 348, 577, 579, 584, 599, 606, 611, 712, 714, 722, 934, 937, 954, 1225, 1242, 1260, 1330, 1335, 1340], "ζ = 1": [-10, 32, 50, 57, 59, 74, 75, 82, 89, 94, 99, 106, 122, 123, 150, 157, 164, 180, 184, 193, 197, 233, 238, 247, 250, 257, 267, 268, 271, 280, 310, 320, 328, 332, 345, 347, 576, 578, 584, 602, 604, 613, 711, 714, 722, 934, 937, 953, 1224, 1249, 1251, 1330, 1337, 1341]}, "(0, 0, ζ)": {"ζ = 0": [0, 0, 0, 49, 59, 61, 75, 80, 84, 87, 114, 123, 124, 133, 150, 154, 172, 178, 192, 192, 197, 212, 222, 250, 251, 255, 260, 273, 289, 295, 304, 311, 316, 331, 338, 366, 577, 583, 585, 597, 608, 608, 713, 717, 737, 934, 937, 954, 1228, 1230, 1259, 1278, 1330, 1338], "ζ = 1/4*": [-36, 49, 49, 69, 76, 96, 96, 107, 108, 115, 123, 128, 135, 135, 142, 156, 159, 164, 200, 204, 206, 229, 241, 242, 251, 267, 283, 289, 293, 304, 307, 318, 322, 357, 369, 380, 574, 580, 584, 597, 603, 606, 726, 729, 746, 931, 932, 950, 1224, 1225, 1248, 1253, 1296, 1299], "ζ = 3/8*": [-42, 62, 75, 80, 81, 97, 100, 101, 107, 116, 128, 129, 137, 148, 149, 157, 168, 178, 195, 205, 209, 221, 241, 243, 255, 283, 289, 297, 298, 318, 320, 327, 333, 371, 377, 395, 572, 581, 584, 595, 600, 604, 733, 735, 755, 931, 932, 947, 1222, 1224, 1240, 1242, 1269, 1271], "ζ = 1/2": [-41, 68, 85, 87, 89, 93, 96, 104, 107, 108, 124, 126, 139, 143, 152, 163, 180, 189, 191, 201, 209, 218, 243, 243, 256, 283, 295, 298, 301, 323, 324, 332, 343, 377, 377, 403, 572, 582, 584, 595, 599, 604, 735, 737, 759, 931, 932, 946, 1220, 1224, 1239, 1247, 1249, 1258]}}, "density_of_states": {"bin_width_cm-1": 100, "percent_of_modes": [15, 20, 18, 13, 0, 8, 3, 6, 0, 6, 0, 0, 9, 2], "percent_imaginary": 0.9}, "mean_frequency_cm-1": null, "zero_point_energy_meV_per_atom": null, "vibrational_entropy_J_per_K_mol_atoms": null, "isochoric_heat_capacity_J_per_K_mol_atoms": null}, "ground_state": {"method": "r²SCAN", "program": "our DFT code", "energy_above_hull_meV_per_atom": 1, "magnetic_order": "none"}, "notes_on_the_results": {"notes": ["There are imaginary modes at 2 of the 6 wavevectors that were calculated. The lowest calculated mode is 41i cm⁻¹ at q = (0, 0, 1/2). It has 58% of its kinetic energy on Cd and 40% on O. O moves furthest. So the crystal would distort at 0 K, unless zero-point motion prevents it. Heat can make such a structure stable, which harmonic phonons can't show.", "The sums over the modes don't count as values, since they need every mode to be real. With every imaginary mode, which is 0.9% of all, taken as a real one of the same size, the sums over the zone give a mean frequency of 427 cm⁻¹, a zero-point energy of 79.5 meV per atom, and at 298 K an entropy of 22.5 and a heat capacity of 17.8 J/(K·mol of atoms). The lowest gap in the spectrum runs from 403 to 571 cm⁻¹."]}, "run_times": {"this_property": ["Our DFT code, r²SCAN single point (18 atoms, 120 k-points): 66 s on 4 vCPUs (Intel Xeon).", "Our DFT code, r²SCAN single point, 253 runs: from 12 s (18 atoms, 120 k-points) to 67 s (36 atoms, 60 k-points) on 16 vCPUs (Intel Xeon), summing to 2.4 h.", "Our DFT code, r²SCAN DFPT permittivity and Born charges with their ground state (18 atoms, 81 k-points, further k-points of its own for the field's response): 76 s on 16 vCPUs (Intel Xeon).", "phonopy, phonon spectrum and thermal properties from given force constants (18 atoms): 12 s on 4 vCPUs (AMD EPYC).", "phonopy, phonon density of states from given force constants (18 atoms): 6 s on 4 vCPUs (AMD EPYC).", "phonopy, phonon dispersion from given force constants (18 atoms): 2 s on 4 vCPUs (AMD EPYC).", "Together these used 39 vCPU-hours."]}}